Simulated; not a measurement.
{"formula": "Sr3Al2Sn2", "space_group": "Immm", "property": "vacancy", "of": {"defect": "Sr vacancy", "site": ["Sr", "4j", 0.5, 0, 0.1824], "charge": 0}, "method": {"name": "r²SCAN supercell, relaxed in a fixed cell", "program": "dft", "known_error": "In 25 pure metals the vacancy's energy was 0.3 eV from the measured one on average and up to 1.1 eV off; no alloy or metallic compound was checked, and of magnetic compounds only two oxides, whose O vacancies were 0.3 and 0.9 eV too high."}, "notes": ["It is in a supercell of 56 atoms that repeats every 10.0 Å.", "Its cell was run without spin, so no moment was looked for.", "In the compound the chemical potential of Sr is at most its element's, and wherever it is lower, the vacancy costs less by as much.", "An element's sites are numbered in the order in which the structure lists them.", "The values leave out spin–orbit coupling."], "values": {"formation_energy_with_its_atom_put_in_its_element_eV": 2.31, "the_same_with_no_atom_moved_eV": 2.44, "element_as": "fcc Sr (space group Fm-3m, ferromagnetic in r²SCAN, unlike the real metal; the moments lower that metal by about 8 meV per Sr atom)", "change_of_net_moment_muB": null}, "structure": {"cell": {"a": 4.492, "b": 4.989, "c": 19.94}, "sites": [["Sr", "2a", 0, 0, 0], ["Sr", "4j", 0.5, 0, 0.1824], ["Al", "4i", 0, 0, 0.4367], ["Sn", "4j", 0.5, 0, 0.3592]], "relaxed_in": "r²SCAN", "starting_structure": "a measured one from the Crystallography Open Database"}, "ground_state": {"method": "r²SCAN", "program": "dft", "energy_above_hull_meV_per_atom": 0, "magnetic_order": "none"}, "notes_on_the_results": {"notes": ["Of the sites that DFT relaxed, the cheapest is Sr2.", "Relaxing moves the nearest atoms: 2 Al by 0.10 Å inwards; 5 Sn by 0.06 Å outwards on average.", "A learned potential (PET-OMat) gave DFT its first guesses, and found no other low minimum by pushing the atoms around this vacancy. Also relaxed: Sr1, 0.78 eV higher (its largest move is Sr's 0.10 Å). That comparison is only on the relaxation's coarser k-points."]}, "run_times": {"this_property": ["The learned potential PET-OMat, relaxations of a supercell with a vacancy (55 atoms, 2 defect positions): 21 s on 16 vCPUs (AMD EPYC).", "r²SCAN relaxation in a fixed cell, 3 runs (12 k-points, 4 steps): from 25 s to 43 s (both of those: 55 atoms) on 16 vCPUs (AMD EPYC), summing to 1.8 min.", "r²SCAN single point, 4 runs: from 20 s (55 atoms, 12 k-points) to 2.1 min (55 atoms, 108 k-points) on 16 vCPUs (AMD EPYC), summing to 3.2 min.", "r²SCAN single point (7 atoms, 96 k-points): 12 s on 4 vCPUs (AMD EPYC).", "Together these used 87 vCPU-minutes.", "Its runs, timed or not, include those on the perfect crystal, but not any shared ones behind its element's energy."]}}